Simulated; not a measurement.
{"film": "amorphous WO₃", "gas": "He", "method": "Plane-wave PAW DFT in VASP 6.6.1, at Γ, in fixed periodic cells with one neutral molecule or atom of the gas. The learned potential PET-MAD-S 1.6, with D3, proposed the sites and paths, and chose the optimiser's steps. Any structure here was then relaxed on r²SCAN+rVV10's own forces, with a cutoff of 400 eV and VASP's standard PAW datasets for most non-metals. Those settings also gave the vibrations, and leave multiple bonds such as N₂'s about 1% too long. Energies are single points at those structures, with more accurate datasets and a cutoff of 600 eV, in r²SCAN+rVV10, rev-vdW-DF2, PBE0-D3(BJ) and r²SCAN. The last lacks long-range dispersion, and any of them may prefer another site or path than the first's. Spin is assumed to be absent. Energies have no zero-point or thermal term, unless they say so.", "cells": "The film is modelled by 6 periodic cells, with no surface, which were chosen from 7 for a low energy and a wide gap. First the learned potential PET-MAD-S 1.6 quenched them from the melt at a median of about 70 K/ps, with springs to keep hot anions from pairing. r²SCAN, in an earlier build of our DFT code, then aged each by keeping whichever of over 100 local disturbances lowered it, and r²SCAN+rVV10 relaxed it to zero stress. The cells that are wide enough to use are open ones, with large voids and many terminal O. This case tried 3 of them, with their atoms relaxed again in VASP.", "check_against_measurements": "This case has no verdict of its own. r²SCAN+rVV10's medians, with zero-point energy, were compared with measurements by marks that were set beforehand. Plain, melt-quenched amorphous SiO₂ passes, against silica glass. For He, Ne, H₂, O₂, Ar and N₂ the barriers to diffusion are off by 0.11 eV (14%) on average, and the permeabilities, at 200 to 1,000 °C, by a factor of 5. With Kr too, the permeabilities' activation energies are off by 0.16 eV (19%). Ar's barriers are too high, and O₂'s and N₂'s too low. SiO₂ of ordinary density that was built by bond switching is too open: its permeabilities are about 30 times too high, and their activation energies just miss their mark of 25%. A looser set of four barriers to diffusion, whose real films may differ from these cells, is off by 44%, and misses its mark of 35%. He's in amorphous ZrSiO₄ is within 1%, and water's is too low by under 10% in SiO₂ and by about a quarter in porous SiCOH, but H₂'s in hydrogenated carbon is six times too high. Against membranes that probably have pores or defects, with no mark, the activation energies of He and H₂ in SiC:H are six to eight times too high, and in the most methylated SiCOH, He's is about 20% too high and CO₂'s a third of the measured one. So a deposited film may pass a gas far more easily than these cells do.", "known_errors": "These are of the barrier to permeation in r²SCAN+rVV10, with percentages of the values' mean size. A case's cells scatter by 0.42 eV (37%) on average, as a standard deviation, so a median of five is itself rough. In cells of 22 films, nearly all of light elements, eight k-points or single points in a second code (our DFT code) each moved it by under 0.01 eV (under 1%) on average. Relaxing at the final settings moved it by 0.02 eV (1%), mostly through one cell that fell by a fifth. In the learned potential, eight copies of the cell with one molecule lowered it by 0.04 eV (3%) on average, and by up to 0.12 eV, in the 20 that converged. A harder search from another seed gave the same value, to 0.03 eV, in 24 of 28 cells, a lower one in two, a higher one in one, and no path in one. ", "film_alone": {"atoms_in_a_cell": {"O": 81, "W": 27}, "density_g_per_cm3": 4.88, "median_gap_at_Γ_eV": {"r²SCAN+rVV10": 2.69, "rev-vdW-DF2": 2.37, "PBE0-D3(BJ)": 4.42, "r²SCAN": 2.69}}, "definitions": "A cell's path is the lowest that was found on which the gas can go on without end, in any one direction, through the periodic film. A window is a narrow place between two voids, and a top is a maximum of the energy along a path. The barrier to permeation is the highest top's energy minus the free gas's, and is negative where the whole path lies below that. The barrier to diffusion is that top's energy minus the cell's lowest site's, for a gas that has come to equilibrium among the sites. The gas has to stay whole, with no new covalent bond, though it may bind to a metal's ion, and H₂O, NH₃, HF and H₂ to any cation. Nothing here includes pinholes, cracks, grain boundaries, pores wider than a cell or transport after a reaction, any of which can carry far more in a real film. The potential searched the windows, dropping any hop in which the gas reacts, and it alone shows that a path joins up. DFT converged those of its tops that could be the highest, and their rivals, and then relaxed to both sides of the highest. A ring is a loop of the film's bonds at that top. The gas is followed in straight lines from the top to the minima on both sides, and may cross the smallest ring well before or after the top, which counts only if that ring is still whole. A larger ring is also named if one was found around the gas at the top. A top's lowest vibration is taken for the one along the path, and is left out. The gas's vibrations are harmonic, with the film held. One whose force constant is negative or under 0.05 eV/Å² is listed as soft, and is raised to that wherever it's used. The film's strain energy is that of its atoms as they stand, with the gas taken away, minus the relaxed film's. Two of the film's atoms count as bonded up to 0.33 Å beyond their covalent radii's sum, but not a metal to a metal, Si or Ge, nor two cations that only share an edge. A bond is listed as broken or made only if their distance also changes by more than 0.5 Å.", "cells_with_a_value": 3, "doubts": ["Some of these results are doubtful; see the notes after them."], "median_barrier_to_permeation_eV": {"r²SCAN+rVV10": -0.01, "rev-vdW-DF2": -0.02, "PBE0-D3(BJ)": -0.02, "r²SCAN": 0.0}, "methods_with_dispersion_agree_on_that": {"on_the_sign": true, "spread_eV": 0.01}, "median_barrier_to_diffusion_eV": {"r²SCAN+rVV10": 0.01, "rev-vdW-DF2": 0.02, "PBE0-D3(BJ)": 0.02, "r²SCAN": 0.01}, "r²SCAN+rVV10's_medians_with_the_gas's_zero-point_energy_eV": {"permeation": -0.01, "diffusion": 0.0}, "rough_permeability": {"about": "By transition-state theory at each cell's highest top alone: (kT/h) × (q_top/q_gas) × exp(−E/kT) × L²/(3V) ÷ RT. E is the barrier to permeation with no zero-point energy, L the path's repeat and V the cell's volume. q_top is the partition function of the gas's vibrations there, less the lowest, and q_gas the free ideal gas's in a unit volume, both from the bottoms of their wells. Every method takes r²SCAN+rVV10's vibrations. For a dilute gas, the flux through a film is this times the difference in pressure, divided by the thickness. It leaves out other paths and tops, tunnelling, the film's own motion and any change in the film on heating. It's therefore uncertain by a power of ten at best, and by many where the barrier is high, the film is cold or the cells differ. The barrier to diffusion is so low here that the gas would hardly hop, and this may be far too high.", "median_log10_of_mol_per_m_s_Pa": {"25 °C": {"r²SCAN+rVV10": -11.8, "rev-vdW-DF2": -11.7, "PBE0-D3(BJ)": -11.7, "r²SCAN": -12.0}, "200 °C": {"r²SCAN+rVV10": -11.8, "rev-vdW-DF2": -11.8, "PBE0-D3(BJ)": -11.8, "r²SCAN": -11.9}, "400 °C": {"r²SCAN+rVV10": -11.8, "rev-vdW-DF2": -11.7, "PBE0-D3(BJ)": -11.7, "r²SCAN": -11.8}}, "r²SCAN+rVV10's_in_each_cell": {"25 °C": [-11.7, -11.9, -11.8], "200 °C": [-11.7, -11.8, -11.8], "400 °C": [-11.6, -11.8, -11.8]}}, "by_cell": {"cell 1": {"search": "The potential tried 73 windows and relaxed 83 hops among 56 sites, in 17,617 force calls. The path repeats after 13.7 Å. DFT was run at 8 of its 8 tops, and at 3 of rival paths.", "highest_top": {"energy_above_the_free_gas_eV": {"r²SCAN+rVV10": -0.01, "rev-vdW-DF2": -0.02, "PBE0-D3(BJ)": -0.02, "r²SCAN": 0.0}, "r²SCAN+rVV10": {"it_is": "the highest of a few structures that were relaxed across the path, as no saddle converged near the proposed one", "zero-point_energy_above_the_free_gas's_eV": 0.01, "gas's_wavenumbers_per_cm": ["soft", "soft"], "nearest_contacts_Å": "He···O 3.43, He···O 3.48, He···O 3.58, He···O 4.26, He···O 4.29, He···O 4.54", "gas's_Bader_charge": 0.0, "from_its_centre_to_the_untouched_film's_nearest_atom_Å": 3.44, "film's_largest_move_Å": "O 0.02", "film's_strain_energy_eV": 0.0, "film's_bonds_changed": "none", "film's_atoms_within_4_Å_of_that_centre": "O 2.10 -1.36 2.35; O -2.10 -2.48 1.22; O -3.51 -0.34 -0.61"}}, "barrier_to_diffusion_eV": {"r²SCAN+rVV10": 0.02, "rev-vdW-DF2": 0.02, "PBE0-D3(BJ)": 0.02, "r²SCAN": 0.01}, "the_step_across_that_top_in_r²SCAN+rVV10": {"gas's_move_Å": 1.0, "film's_largest_move_Å": 0.0, "top_above_the_minima_on_its_two_sides,_at_the_relaxations'_settings_eV": [0.0, 0.0]}}, "cell 2": {"search": "The potential tried 75 windows and relaxed 84 hops among 47 sites, in 14,257 force calls. The path repeats after 11.4 Å. DFT was run at 4 of its 4 tops, and at 12 of rival paths.", "highest_top": {"energy_above_the_free_gas_eV": {"r²SCAN+rVV10": -0.01, "rev-vdW-DF2": -0.02, "PBE0-D3(BJ)": -0.02, "r²SCAN": 0.0}, "r²SCAN+rVV10": {"it_is": "the highest of a few structures that were relaxed across the path, as no saddle converged near the proposed one", "zero-point_energy_above_the_free_gas's_eV": 0.01, "gas's_wavenumbers_per_cm": ["soft", "soft"], "nearest_contacts_Å": "He···O 3.64, He···O 3.75, He···O 3.93, He···O 4.22, He···O 4.25, He···O 4.47", "gas's_Bader_charge": 0.0, "from_its_centre_to_the_untouched_film's_nearest_atom_Å": 3.65, "film's_largest_move_Å": "O 0.03", "film's_strain_energy_eV": 0.0, "film's_bonds_changed": "none", "film's_atoms_within_4_Å_of_that_centre": "O 0.78 -1.05 -3.40; O 3.21 1.51 1.20; O -1.99 -2.32 2.47"}}, "barrier_to_diffusion_eV": {"r²SCAN+rVV10": 0.0, "rev-vdW-DF2": 0.0, "PBE0-D3(BJ)": 0.0, "r²SCAN": 0.0}, "the_step_across_that_top_in_r²SCAN+rVV10": {"gas's_move_Å": 1.2, "film's_largest_move_Å": 0.0, "smallest_ring_found_that_the_gas_passes_through": "our search found none, but can miss a large one", "top_above_the_minima_on_its_two_sides,_at_the_relaxations'_settings_eV": [0.0, 0.0]}}, "cell 3": {"search": "The potential tried 70 windows and relaxed 59 hops among 37 sites, in 13,324 force calls. The path repeats after 12.8 Å. DFT was run at 5 of its 5 tops, and at 11 of rival paths. It found a dip beside the highest, and so searched on beyond that.", "highest_top": {"energy_above_the_free_gas_eV": {"r²SCAN+rVV10": -0.01, "rev-vdW-DF2": -0.01, "PBE0-D3(BJ)": -0.01, "r²SCAN": 0.0}, "r²SCAN+rVV10": {"it_is": "the highest of a few structures that were relaxed across the path, as no saddle converged near the proposed one", "zero-point_energy_above_the_free_gas's_eV": 0.01, "gas's_wavenumbers_per_cm": ["soft", "soft"], "nearest_contacts_Å": "He···O 4.14, He···O 4.33, He···O 4.58, He···O 4.79, He···O 4.81, He···O 4.98", "gas's_Bader_charge": 0.0, "from_its_centre_to_the_untouched_film's_nearest_atom_Å": 4.13, "film's_largest_move_Å": "O 0.01", "film's_strain_energy_eV": 0.0, "film's_bonds_changed": "none", "film's_atoms_within_4_Å_of_that_centre": "none"}}, "barrier_to_diffusion_eV": {"r²SCAN+rVV10": 0.01, "rev-vdW-DF2": 0.02, "PBE0-D3(BJ)": 0.03, "r²SCAN": 0.01}, "the_step_across_that_top_in_r²SCAN+rVV10": {"gas's_move_Å": 1.5, "film's_largest_move_Å": 0.0, "smallest_ring_found_that_the_gas_passes_through": "our search found none, but can miss a large one", "top_above_the_minima_on_its_two_sides,_at_the_relaxations'_settings_eV": [0.0, 0.0]}}}, "notes_on_the_results": {"doubts": ["At cell 2's lowest site, the film has settled 0.07 eV below its first form, even with the gas taken out, so that energy counts from the settled film.", "In r²SCAN+rVV10 the gas stops in a dip beside cell 3's highest top, and the top beyond that dip wasn't found, so the value is only a lower bound for that path.", "The search in cell 3 stopped at its limit, so a lower path is more likely to have been missed there."]}, "run_times": ["r²SCAN+rVV10 relaxation and vibrations of the free gas, in VASP (1 atoms): 45 s on 16 vCPUs (AMD EPYC).", "single points in r²SCAN+rVV10, then rev-vdW-DF2, then r²SCAN, then PBE0-D3(BJ), in VASP, 11 runs (1 to 109 atoms): 185 to 8,681 s each on 16 vCPUs (AMD EPYC, Intel Xeon).", "r²SCAN+rVV10 relaxation of the film alone, in VASP, 5 runs (108 atoms): 935 to 4,191 s each on 16 vCPUs (AMD EPYC, Intel Xeon).", "the search for sites and paths with the learned potential PET-MAD-S 1.6, 3 runs (109 atoms): 2,024 to 3,312 s each on 16 vCPUs (AMD EPYC, Intel Xeon).", "r²SCAN+rVV10 relaxation of the gas at a site, in VASP, 12 runs (109 atoms): 551 to 7,274 s each on 16 vCPUs (AMD EPYC, Intel Xeon).", "r²SCAN+rVV10 search for the saddle at a top, in VASP, 44 runs (109 atoms): 792 to 23,276 s each on 16 vCPUs (AMD EPYC, Intel Xeon).", "r²SCAN+rVV10 relaxations from both sides of the highest top, in VASP, 3 runs (109 atoms): 1,690 to 6,097 s each on 16 vCPUs (AMD EPYC, Intel Xeon).", "single points in r²SCAN+rVV10, in VASP, 6 runs (108 atoms): 932 to 1,403 s each on 16 vCPUs (AMD EPYC).", "r²SCAN+rVV10 vibrations of the gas in the held film, in VASP, 6 runs (109 atoms): 639 to 3,293 s each on 16 vCPUs (AMD EPYC, Intel Xeon)."]}